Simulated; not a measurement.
{"formula": "CrOBr2", "space_group": "Immm", "property": "relaxed structure and formation energy", "method": {"name": "r²SCAN+U+rVV10 (U = 1 eV on Cr)", "program": "dft", "known_error": "On oxides and halides with a U in our tests, it missed measured formation enthalpies by 0.03 eV per atom and volumes by 2% on average. Its competing phases and elements may have used any of our builds. Put on one zero, their energies agreed within 0.13 meV per atom in nine of ten, but about one magnetic run in fifty ended in another state."}, "notes": ["The hull is built from a list of measured and predicted phases of these elements, in the same method. Most of those were relaxed by a learned potential and then loosely by DFT, which in a few left the potential's cell as it was.", "The energies of the metals with a U, and of O₂, F₂ and Cl₂, each have a shift that is fitted to measured formation enthalpies.", "The states at the Fermi level are averaged over about 0.1 eV.", "The formation energy is relative to Cr's fitted energy, O₂'s fitted energy and solid Br₂.", "Our list of phases has no other structure of this formula, so none was compared.", "r²SCAN+U+rVV10 can choose the wrong magnetic order, or give one to a crystal that really has none."], "caution": "Some of these results are doubtful; see the notes after them.", "structure": {"cell": {"a": 3.575, "b": 3.598, "c": 12.594}, "sites": [["Cr", "2a", 0, 0, 0], ["O", "2b", 0, 0.5, 0.5], ["Br", "4j", 0.5, 0, 0.3602]], "relaxed_in": "r²SCAN+U+rVV10 (U = 1 eV on Cr)", "before_relaxation": {"source": "a calculated one from the Open Quantum Materials Database", "space_group": "C2/m", "cell": {"a": 13.551, "b": 3.652, "c": 3.648, "beta": 104.54}, "sites": [["Cr", "2a", 0, 0, 0], ["O", "2b", 0, 0.5, 0], ["Br", "4i", 0.136, 0, 0.6268]]}}, "values": {"formation_energy_eV_per_atom": -1.108, "energy_above_hull_meV_per_atom": 219, "band_gap_eV": 0.0, "states_at_fermi_level_per_eV_per_atom": 0.19, "unenhanced_sommerfeld_coefficient_mJ_per_K2_per_mol_of_atoms": 0.44, "density_g_per_cm3": 4.67, "volume_Å3_per_atom": 20.25, "magnetic_order": "ferromagnetic", "kind_of_order_is_decided_in_this_method": false, "net_moment_μB_per_formula_unit": 2.0, "dimensions_of_bonding": 2, "is_polar": false, "nearest_neighbours_Å": {"Cr–O": 1.79, "Cr–Br": 2.52}, "neighbours": {"Cr": "2 O at 1.79 Å (180° apart) and 4 Br at 2.52 Å [CrO₂Br₄ octahedron]", "O": "2 Cr at 1.79 Å (180° apart)", "Br": "2 Cr at 2.52 Å (91° apart)"}, "shortest_distances_of_other_pairs_Å": {"Cr–Cr": 3.57}, "lowest_mixture_of_other_formulas": [{"formula": "Cr2O3", "space_group": "R-3c", "share_of_atoms": 0.417, "formation_energy_eV_per_atom": -2.386, "structure_is_from": "the Materials Project"}, {"formula": "CrBr3", "space_group": "R-3", "share_of_atoms": 0.333, "formation_energy_eV_per_atom": -0.996, "structure_is_from": "the Materials Project"}, {"formula": "Br2", "share_of_atoms": 0.25}], "energy_above_that_mixture_meV_per_atom": 219}, "notes_on_the_results": {"notes": ["DFT reaches this structure both by itself and after a learned potential has taken the relaxation's first steps. No distortion of lower symmetry was looked for, except any that an order of spins or orbitals brings, so the crystal may be unstable against one.", "The crystal's relaxation began in space group C2/m with 4 atoms in the primitive cell, and ended within 0.03 Å of the higher symmetry of space group Immm.", "Through its 2 O and 4 Br, Cr shares edges with 2 Cr, and corners with 2 Cr (Cr–O–Cr 180°).", "The strongest bonds, judged by their lengths, form layers, and the shortest contact between those is Br–Br at 3.76 Å.", "The magnetic order is undecided, since the lowest states are too close to rank with confidence.", "Occupations of the d shells' natural orbitals, out of 1 for each spin, with U = 1 eV on Cr: Cr, majority 0.99, 0.79, 0.78, 0.46, 0.41 and minority 0.31 × 2, 0.17, 0.16, 0.07.", "The electrons with a U may settle in several states, and this is the lowest that a search found in this cell.", "Its electrons could fill whole bands, but these overlap the next by at least 1.53 eV.", "The crystal comes out as a metal with its U, which suits insulators: a U favours moments, and an order of charges or orbitals that would open a gap can be missed."]}, "run_times": {"relaxation_and_ground_state": ["The learned potential PET-OMat, first guess at the structure, which DFT may not use (4 atoms): 12 s on 4 vCPUs (Intel Xeon).", "r²SCAN+U+rVV10 single point, 15 runs (4 atoms): from 3 s (64 k-points, spin-polarised, light settings) to 10 s (384 k-points, spin-polarised, light settings) on 4 vCPUs (Intel Xeon), summing to 1.8 min.", "r²SCAN+U+rVV10 single point, 9 runs (spin-polarised, light settings): from 6 s to 11 s (both of those: 8 atoms, 192 k-points) on 16 vCPUs, summing to 79 s.", "r²SCAN+U+rVV10 search for the lowest filling of the orbitals, 3 runs (4 atoms, spin-polarised, light settings): from 6 s (30 k-points) to 7 s (36 k-points) on 4 vCPUs, summing to 19 s.", "r²SCAN+U+rVV10 relaxation, 9 runs (spin-polarised): from 11 s (4 atoms, 432 k-points, 8 steps) to 72 s (8 atoms, 1,536 k-points, 5 steps) on 16 vCPUs, summing to 5.4 min.", "r²SCAN+U+rVV10 single point with band energies, 2 runs (4 atoms, 3,072 k-points, spin-polarised): 20 s (bands at 420 k-points) and 20 s (bands at 22 k-points) on 16 vCPUs (Intel Xeon).", "Together these used 2.1 vCPU-hours."]}}